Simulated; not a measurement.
{"formula": "Rb2InRhO4", "space_group": "P-3m1", "property": "Bader charges", "method": {"name": "r²SCAN, with Bader's analysis of the density", "program": "our DFT code", "known_error": "In our tests on over 100 crystals, our DFT code's and VASP's mean charges of an element differed by 0.01 e in the median, and by about 0.3 e at most, in perchlorates, where our DFT code's match a calculation with all the electrons."}, "notes": ["Sites are numbered by element in the order of the structure's list, and are given only where an element's atoms differ by 0.05 e or more.", "A Bader charge is not an oxidation state: in a salt it's usually smaller, and in an alloy it also counts how the atoms share the space.", "Our own script averages the atoms' charges, and gives any maximum of the density on a bond between two like atoms of a non-metal or metalloid to those atoms.", "The remaining notes are on the crystal's structure and ground state.", "The gap of an oxide of Zn, Cd, In or tetravalent Sn in r²SCAN is often half the real one."], "structure": {"cell": {"a": 3.288, "c": 12.327}, "sites": [["Rb", "2d", "1/3", "2/3", 0.2616], ["In", "1a", 0, 0, 0], ["Rh", "1b", 0, 0, 0.5], ["O", "2d", "1/3", "2/3", 0.5744], ["O", "2d", "1/3", "2/3", 0.9074]], "relaxed_in": "r²SCAN", "starting_structure": "a calculated one from the Open Quantum Materials Database"}, "values": {"mean_charges_e": {"Rb": 0.82, "In": 1.88, "Rh": 1.24, "O": -1.19}, "charges_of_unlike_sites_e": {"O1": -1.03, "O2": -1.35}, "mean_basin_volumes_Å3": {"Rb": 20.2, "In": 12.1, "Rh": 13.4, "O": 12.4}}, "ground_state": {"method": "r²SCAN", "program": "our DFT code", "energy_above_hull_meV_per_atom": 8, "magnetic_order": "none"}, "run_times": {"this_property": ["Our DFT code, r²SCAN single point with Bader charges (8 atoms, 363 k-points): 10 s on 4 vCPUs (Intel Xeon)."]}}